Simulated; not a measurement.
{"formula": "BaTa2Nb2O6", "space_group": "P4/mmm", "property": "optical response and colour of a metal", "method": {"name": "r²SCAN", "program": "dft", "known_error": "In our tests on 21 metals, its reflectance near 633 nm missed the measured one by 4 percentage points in the median, but by 19 to 28 in copper, TiN and AuAl₂, and in an earlier test by 38 in VN."}, "notes": ["The spectrum is that of independent particles, without local fields or spin–orbit coupling. The free electrons' damping isn't calculated, but taken as 0.1 eV. The transitions between bands are smeared by 0.1 eV, and their lifetimes, which would smooth peaks and dips, are left out.", "A reflectance is a flat surface's at normal incidence, and the colour is that of its mirror reflection in daylight. They and ε are means over polarisations. The film is free-standing and has that mean ε, and the sunlight is AM1.5G. The sphere is far smaller than the wavelength, and a value for a range is a mean over photon energy. The dip is the lowest clear local minimum from 390 to 750 nm, and its place is only rough.", "Correlation, which makes the electrons of a narrow d band heavier, is left out, so the real plasma energies are probably lower.", "The lowest plasmon is taken as the first energy at which ε₁ rises through zero with an ε₂ under 2, or under 5 if that zero is sharp. The strongest peak of energy loss can lie far higher. Over 8 eV ε₁ often grazes zero, so the plasmon can be many eV wide, and another zero could have counted. Its energy hasn't been tested against measurement."], "values": {"unscreened_plasma_energy_of_free_electrons_eV": 3.3, "least_unscreened_plasma_energy_over_polarisations_eV": 2.97, "polarisation_of_plasmon_and_onset": "across c", "lowest_plasmon_eV": 13.73, "interband_onset_eV": null, "reflectance_percent": {"450 nm": 35, "550 nm": 43, "633 nm": 35, "650 nm": 35}, "permittivity_at_633_nm": {"ε1": 8.9, "ε2": 8.5}, "dip_in_reflectance": {"wavelength_nm": 420, "reflectance_percent": 32}, "interband_ε2": {"0.5 eV": 5.2, "0.75 eV": 5.3, "1 eV": 3.5, "1.25 eV": 6.9, "1.5 eV": 7.5, "2 eV": 8.6, "3 eV": 8.2, "5 eV": 4.1}, "colour_CIELAB": {"L*": 70, "a*": -9, "b*": 6, "C*": 11}, "sunlight_absorbed_by_an_opaque_piece_percent": 62, "daylight_through_a_10_nm_film_percent": 34, "width_of_hyperbolic_range_eV": 0.0, "absorption_of_a_small_sphere_in_water_um2_per_um3": {"400 to 700 nm": 15, "700 to 1350 nm": 6.1}, "mean_interband_ε2_from_800_to_2500_nm": 5.7}, "structure": {"cell": {"a": 4.177, "c": 8.211}, "sites": [["Ba", "1a", 0, 0, 0], ["Ta", "2h", 0.5, 0.5, 0.2539], ["Nb", "2e", 0, 0.5, 0.5], ["O", "1b", 0, 0, 0.5], ["O", "1c", 0.5, 0.5, 0], ["O", "4i", 0, 0.5, 0.2397]], "relaxed_in": "r²SCAN", "starting_structure": "a calculated one, made by putting other elements into a structure from the Materials Project or the Crystallography Open Database and relaxing it with the learned potential PET-OMat"}, "ground_state": {"method": "r²SCAN", "program": "dft", "energy_above_hull_meV_per_atom": 10, "magnetic_order": "none"}, "notes_on_the_results": {"notes": ["The free electrons' plasma energy is 3.30 eV (3.5 across c and 3.0 along c). The plasmon is given for light polarised across c, where the crystal conducts best. That polarisation's ε₁ first rises through zero at 0.90 eV, but with an ε₂ of 6.2 that is too damped to count as a plasmon. The lowest zero that is sharp, or has little loss, is the plasmon at 13.73 eV. By axis, the lowest plasmons are: none under 8 eV (a zero at 0.90 eV is too damped) across c and 0.95 eV along c.", "Up to 8 eV, the mean ε₂ of the transitions between bands has local peaks of 14 at 2.3 eV, 11 at 3.2 eV and 6.0 at 6.5 eV. For light polarised across c, the ε₂ of the transitions between bands is already over 1 at 0.3 eV, the lowest energy that is looked at, so no onset is given. A clear window, in which it stays under 1 just above the plasmon, is looked for only where the plasmon lies under 5 eV.", "Between 0.5 and 5 eV, a small sphere of it in water absorbs with its most prominent peak at 3.63 eV, where its cross-section for each volume is 52 μm² per μm³ and ε is −1.2 + 4.7i for the polarisation that absorbs most. The sphere's plasmon needs ε₁ near −3.5 and a small ε₂.", "From 3.26 eV to 3.84 eV, ε₁ is negative for one polarisation and positive for another, and that is the widest of several such stretches. But to count as hyperbolic it has to be larger in size than ε₂ in both, and no such range is 0.05 eV wide. Within that stretch it comes nearest at 3.48 eV, where ε is −2.2 + 6.5i across c and 4.3 + 7.1i along c."]}, "run_times": {"this_property": ["r²SCAN single point with independent-particle optics (11 atoms, 432 k-points, 122 bands, k·p interpolation between the k-points): 66 s on 4 vCPUs (AMD EPYC)."]}}